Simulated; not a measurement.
{"formula": "CoRh6Ir", "space_group": "P4/mmm", "property": "band gap", "method": {"name": "HSE06, without phonons or spin–orbit coupling", "program": "dft", "known_error": "In our tests HSE06 closed several narrow gaps, of up to 0.3 eV, and an optical one of 0.75 eV. A zero can also be false where the real crystal has a lower symmetry."}, "notes": ["The remaining notes are on the crystal's structure and ground state.", "r²SCAN puts the magnetic metals Cr, Fe and Co too low in energy beside many of their compounds, so one that has been made can seem unstable, most of all where that element is among its competing phases.", "A non-collinear magnetic order, of which none was calculated, may be lower.", "r²SCAN can give a metal moments that are too large, or that the real one lacks, and can choose the wrong order."], "values": {"band_gap_eV": 0.0}, "structure": {"cell": {"a": 5.357, "c": 3.771}, "sites": [["Co", "1a", 0, 0, 0], ["Rh", "2f", 0, 0.5, 0], ["Rh", "4k", 0.2486, 0.2486, 0.5], ["Ir", "1c", 0.5, 0.5, 0]], "relaxed_in": "r²SCAN", "starting_structure": "a calculated one from the Alexandria database"}, "ground_state": {"method": "r²SCAN", "program": "dft", "energy_above_hull_meV_per_atom": 21, "band_gap_eV": 0.0, "band_gap_with_spin_orbit_eV": 0.0, "magnetic_order": "antiferromagnetic"}, "run_times": {"this_property": ["HSE06 single point with band energies (16 atoms, 64 k-points, bands at 8 k-points, spin-polarised): 12 min on 16 vCPUs (AMD EPYC).", "HSE06 single point (16 atoms, 64 k-points, spin-polarised): 4.2 min on 16 vCPUs (AMD EPYC).", "Together these used 4.3 vCPU-hours."]}}